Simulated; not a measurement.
{"formula": "FeGeOS", "space_group": "Pca2_1", "property": "effective masses", "method": {"name": "r²SCAN without spin–orbit coupling or phonons, as the bare bands' conductivity masses, averaged over each edge's carriers at 300 K", "program": "The DFT code and BoltzTraP2 26.3.1"}, "notes": ["A carrier's mass is the harmonic mean over directions.", "The distance to the next band is the least at one k-point, among the states within 0.1 eV of the edge.", "The masses are averaged over magnetic domains.", "The moments are held in their order, which a real crystal may have lost at 300 K. Another order, even of nearly the same energy, can halve or double a heavy mass.", "The remaining notes are on the crystal's structure and ground state.", "r²SCAN can choose the wrong magnetic order, or give one to a crystal that really has none."], "caution": "Some of these results are doubtful; see the notes after them.", "structure": {"cell": {"a": 7.645, "b": 6.8, "c": 5.331}, "sites": [["Fe", "4a", 0.0912, 0.1419, 0], ["Ge", "4a", 0.1106, 0.6209, 0.1099], ["O", "4a", 0.032, 0.4106, 0.9079], ["S", "4a", 0.097, 0.1292, 0.4456]], "relaxed_in": "r²SCAN", "starting_structure": "a calculated one from the Open Quantum Materials Database"}, "values": {"electron_mass_mₑ": 11, "electron_masses_by_direction_mₑ": {"along c": 7.8, "along a": 11, "along b": 21}, "electron_density_of_states_mass_mₑ": 9.7, "effective_density_of_conduction_states_at_300_K_per_cm3": 7.6e+20, "distance_to_the_next_conduction_band_of_its_spin_eV": 0.0, "hole_mass_mₑ": 16, "hole_masses_by_direction_mₑ": {"along c": 9.3, "along a": 19, "along b": 32}, "hole_density_of_states_mass_mₑ": 7.7, "effective_density_of_valence_states_at_300_K_per_cm3": 5.4e+20, "distance_to_the_next_valence_band_of_its_spin_eV": 0.0}, "ground_state": {"method": "r²SCAN", "program": "dft", "energy_above_hull_meV_per_atom": 203, "magnetic_order": "antiferromagnetic"}, "notes_on_the_results": {"notes": ["The gap of these bands, 0.82 eV, is well under HSE06's, 2.15, but HSE06 can overstate the gaps of such compounds, so either may be the nearer.", "The magnetic cell is twice as large as the crystal's primitive cell. That folds the bands, so the next band can be the same one, brought from another wavevector.", "The remaining notes are on the crystal's structure and ground state.", "Another structure of this formula, one from OQMD in space group P2_12_12_1, lies 35 meV per atom below the crystal.", "In its magnetic order, a distortion shifts atoms by up to 0.01 Å, which is averaged out in the structure that is given.", "Without a U, the gap in r²SCAN of a compound with moments on an open d shell can be several times too narrow."], "on_the_method": {"known_error": "We have no test on magnets or on bands as narrow as its electrons' and holes', whose masses depend strongly on the functional, and whose real carriers often hop as small polarons."}}, "run_times": {"this_property": ["r²SCAN single point with band energies, 6 runs (32 atoms, 72 k-points, spin-polarised): from 52 s (bands at 1 k-point) to 6.6 min (bands at 320 k-points) on 16 vCPUs (AMD EPYC), summing to 20 min.", "BoltzTraP2, band interpolation and Boltzmann transport (32 atoms, 26 bands, 305 irreducible k-points): 8 s on 4 vCPUs (AMD EPYC).", "Together these used 5.4 vCPU-hours."]}}